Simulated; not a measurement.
{"material": "amorphous Ge₃₄Si₁₄Sb₉Se₄₃", "family": "chalcogenide glasses", "design": {"Ge": 34, "As": 0, "Sb": 9, "Si": 14, "Ga": 0, "chalcogens": {"Se": 100}}, "nominal_atomic_percent": {"Ge": 34, "Si": 14, "Sb": 9, "Se": 43.0}, "method": "A learned potential (a NEP fitted to r²SCAN-D3) cooled 16 melts of about 400 atoms from 1400 K at 0.5 K/ps in LAMMPS. The melts were cooled under 0.1 GPa, which was then released. The densities and neighbours are the potential's, at 300 K, over the 16 that stayed amorphous. The mean coordination counts an atom's neighbours, which lie within 1.18 times the sum of the covalent radii. The neighbours are counted in the same way. The rest are means over small cells, which the potential quenched faster. r²SCAN-D3 in the DFT code relaxed the atoms without spin, in a cell whose volume the potential had set, and HSE06 was run on the result. A gap lies between a cell's highest filled and lowest empty levels at Γ. The gap without tail states leaves about four orbitals per hundred atoms out of each band. The formation energy is from the elements' crystals, with no correction. The quench is many orders of magnitude faster than any real melt's, and the glass has no hydrogen or pores, so a deposited film may be denser or lighter. This composition may crystallise or unmix when it is really melted. In tests r²SCAN-D3 lowered the potential's resting cells by 20 to 75 meV/atom, so the potential's structures are approximate.", "check_against_measurements": {"summary": "This method's density was compared with 44 bulk chalcogenide glasses. It was 5% low on average and 12% low at worst, and a change between any two was off by 4.4% (root mean square). Between like glasses of one series it did no better than keeping the volume of an atom constant. The error follows the composition, for a reason that is unchecked. Ge–As–Se glasses with at most 25% Ge and at least 60% Se were 6 to 10% too light and GeS₂ 12%, while selenides with 33 to 40% Ge were within 2%, glasses with Ga within about 3%, and tellurides 0 to 5% too light. The number density is the same quantity over the known mean mass, so it has the same errors. No deposited film was compared, and nor was any gap, formation energy or coordination number.", "properties": {"density": {"bar": "met", "least_change_taken_as_resolved": "13%"}, "number density": {"bar": "met", "least_change_taken_as_resolved": "13%"}}}, "density_g_per_cm3": {"mean": 4.312, "standard_error": 0.013}, "atoms_per_nm3": {"mean": 35.309, "standard_error": 0.104}, "mean_coordination": {"mean": 3.089, "standard_error": 0.004}, "formation_energy_ev_per_atom": {"mean": -0.116, "standard_error": 0.004}, "r2scan_gap_ev": {"mean": 0.689, "standard_error": 0.037}, "r2scan_gap_without_tail_states_ev": {"mean": 1.473, "standard_error": 0.04}, "hse06_gap_ev": {"mean": 0.945, "standard_error": 0.055}, "hse06_gap_without_tail_states_ev": {"mean": 1.846, "standard_error": 0.045}, "each_glass_density_g_per_cm3": [4.244, 4.222, 4.383, 4.299, 4.284, 4.293, 4.309, 4.321, 4.357, 4.249, 4.309, 4.338, 4.367, 4.386, 4.359, 4.271], "neighbours": {"Ge": {"Ge": {"number": 1.789, "distance_angstrom": 2.503}, "Sb": {"number": 0.494, "distance_angstrom": 2.731}, "Si": {"number": 0.21, "distance_angstrom": 2.424}, "Se": {"number": 1.299, "distance_angstrom": 2.489}}, "Sb": {"Ge": {"number": 1.865, "distance_angstrom": 2.731}, "Sb": {"number": 0.757, "distance_angstrom": 2.946}, "Si": {"number": 0.163, "distance_angstrom": 2.627}, "Se": {"number": 0.58, "distance_angstrom": 2.712}}, "Si": {"Ge": {"number": 0.509, "distance_angstrom": 2.424}, "Sb": {"number": 0.105, "distance_angstrom": 2.627}, "Si": {"number": 0.219, "distance_angstrom": 2.361}, "Se": {"number": 3.169, "distance_angstrom": 2.299}}, "Se": {"Ge": {"number": 1.027, "distance_angstrom": 2.489}, "Sb": {"number": 0.121, "distance_angstrom": 2.712}, "Si": {"number": 1.032, "distance_angstrom": 2.299}}}, "small_cells": {"asked": 6, "relaxed": 6, "with_hse06": 6, "whose_relaxation_ended_early": 0, "with_crystalline_order": 0}, "run_times": ["a learned potential's quench at 0.5 K/ps in LAMMPS, 4 melts to a run, 4 runs (400 atoms): 6,610 to 6,831 s each on 4 vCPUs (AMD EPYC).", "a learned potential's quench of 6 small cells in LAMMPS (80 atoms): 292 s on 4 vCPUs (AMD EPYC).", "r²SCAN-D3 relaxation, 6 runs (78 to 81 atoms): 135 to 252 s each on 16 vCPUs (AMD EPYC, Intel Xeon).", "r²SCAN-D3 single point, 6 runs (78 to 81 atoms): 8 to 34 s each on 16 vCPUs (AMD EPYC, Intel Xeon).", "HSE06 single point, 6 runs (78 to 81 atoms): 31 to 122 s each on 16 vCPUs (AMD EPYC, Intel Xeon)."]}